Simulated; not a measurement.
{"formula": "AgZn2WO6", "space_group": "P2_1/c", "property": "refractive index and optical absorption", "method": {"name": "r²SCAN by independent particles, moved to HSE06's gap, without excitons, local fields, phonons or spin–orbit coupling", "program": "dft", "known_error": "We have no test on magnets, and in our tests on 54 other crystals with direct gaps over 1.2 eV, it missed the refractive index measured below the gap by 3% on average."}, "notes": ["The onsets share the error of HSE06's gap. We have no test on such magnets, and in our tests on 44 magnetic insulators of 3d metals HSE06 missed the measured gap by 0.7 eV on average.", "The remaining notes are on the crystal's structure and ground state.", "r²SCAN can choose the wrong magnetic order, or give one to a crystal that really has none."], "caution": "Some of these results are doubtful; see the notes after them.", "structure": {"cell": {"a": 5.199, "b": 5.17, "c": 9.697, "beta": 119.71}, "sites": [["Ag", "2a", 0, 0, 0], ["Zn", "4e", 0.2158, 0.0154, 0.7372], ["W", "2d", 0.5, 0, 0.5], ["O", "4e", 0.1715, 0.1302, 0.3004], ["O", "4e", 0.2318, 0.6579, 0.0542], ["O", "4e", 0.467, 0.1957, 0.1015]], "relaxed_in": "r²SCAN", "starting_structure": "a calculated one from the Materials Project"}, "values": {"refractive_index_at_long_wavelengths": 2.73, "electronic_permittivity": 7.52, "refractive_index_at_589_nm": 2.47, "refractive_index_at_589_nm_by_polarisation": {"at 20° from a": 1.85, "along b": 2.72, "at 49° from c": 2.82}, "birefringence_at_long_wavelengths": 0.668, "birefringence_at_589_nm": 0.975, "abbe_number": null, "onset_of_direct_absorption_at_1_per_μm_eV": 1.74, "onset_above_band_gap_eV": 0.22, "onset_of_direct_absorption_at_10_per_μm_eV": 1.78, "direct_absorption_at_589_nm_per_μm": 6.7, "efficiency_of_an_ideal_solar_cell_0.5_μm_thick_by_direct_absorption_percent": 24.3}, "ground_state": {"method": "r²SCAN", "program": "dft", "energy_above_hull_meV_per_atom": 105, "magnetic_order": "antiferromagnetic"}, "notes_on_the_results": {"notes": ["Every transition is moved up by 1.15 eV, which makes the least direct gap 1.67 eV, as in HSE06. The band gap in HSE06 is 1.52 eV, and without phonons nothing is absorbed between the two.", "The transition across r²SCAN's least direct gap is forbidden or nearly so: its Kane energy 2|p|²/m is under 0.01 eV. No transition at that point up to 3.0 eV higher has a mean Kane energy of 1 eV.", "The polarisations' onsets lie close together: their spread, from where one reaches 1 per μm to where all do, is 0.08 eV.", "Up to 9 eV, the mean ε₂, smoothed by 0.1 eV, has peaks of 9.8 at 1.9 eV, 6.6 at 2.5 eV and 7.7 at 5.3 eV.", "Light of 589 nm lies above the direct gap, so the index there is the real part of a complex one, which we haven't tested and which can change fast with the wavelength. The mean index doesn't rise from 656 nm to 486, where it is 2.88 and 2.81, so it has no Abbe number.", "The mean indices, the absorption, its onsets and the efficiency are from n and k averaged over the three principal polarisations, whose permittivities are the eigenvalues of the complex tensor. The electronic permittivity is the mean of those eigenvalues in the static limit, and so needn't be the mean index squared. At 589 nm the three polarisations have indices of 1.89, 2.72 and 2.79, and coefficients 4πk/λ of 12, 4.3 and 4.1 per μm. The principal polarisations aren't all linear here, so their indices differ from those of linear ones, which give the birefringence. Where the polarisations differ much, a real film or powder can be far from their mean, depending on its grains' size and orientation.", "Sunlight (AM1.5G) offers 28.3 mA/cm² above the band gap of 1.52 eV, of which a film 500 nm thick on a mirror, with no reflection at its front, absorbs 21.7 by direct transitions. With only the radiative loss of a perfect absorber with that gap, a film's efficiency would be 24.3%. That is as uncertain as the absorption near the edge.", "The shift exceeds the gap that it corrects, so the strength of the absorption near the edge is uncertain. Where that absorption is strong, the index is uncertain too, even at long wavelengths. In a magnet one shift for all transitions is crude, and those within an ion's own shell, which colour many such crystals, are missing. If p, d or f levels of W form a band edge, spin–orbit coupling mixes them, which can brighten a weak or forbidden transition, though not one that parity forbids.", "The remaining notes are on the crystal's structure and ground state.", "Another structure of this formula, one from the Materials Project in space group C2/m, lies 15 meV per atom below the crystal.", "Without a U, the gap in r²SCAN of a compound with moments on an open d shell can be several times too narrow."]}, "run_times": {"this_property": ["HSE06 single point with band energies (40 atoms, 16 k-points, bands at 4 k-points, spin-polarised): 1.8 min on 32 vCPUs (Intel Xeon).", "r²SCAN single point with independent-particle optics (40 atoms, 200 k-points, 100-point k-mesh for the optics, 311 bands, k·p interpolation between the k-points, spin-polarised): 6.8 min on 16 vCPUs (Intel Xeon).", "r²SCAN single point with independent-particle optics (40 atoms, 200 k-points, 1 k-point for the optics, 69 empty bands, spin-polarised): 2.6 min on 16 vCPUs (Intel Xeon).", "Together these used 3.5 vCPU-hours."]}}